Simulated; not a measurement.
{"formula": "Sr2Pd5Ga3", "space_group": "Ibam", "property": "Bader charges", "method": {"name": "r²SCAN, with Bader's analysis of the density", "program": "our DFT code", "known_error": "In our tests on over 100 crystals, our DFT code's and VASP's mean charges of an element differed by 0.01 e in the median, and by about 0.3 e at most, in perchlorates, where our DFT code's match a calculation with all the electrons."}, "notes": ["Sites are numbered by element in the order of the structure's list, and are given only where an element's atoms differ by 0.05 e or more.", "A Bader charge is not an oxidation state: in a salt it's usually smaller, and in an alloy it also counts how the atoms share the space.", "Our own script averages the atoms' charges, and gives any maximum of the density on a bond between two like atoms of a non-metal or metalloid to those atoms.", "Electrons between the atoms, as in an electride, count as an atom's unless the density has a maximum there."], "structure": {"cell": {"a": 9.982, "b": 13.031, "c": 6.131}, "sites": [["Sr", "8j", 0.2428, 0.3656, 0], ["Pd", "4a", 0, 0, 0.25], ["Pd", "8g", 0, 0.2273, 0.25], ["Pd", "8j", 0.1191, 0.6211, 0], ["Ga", "4b", 0.5, 0, 0.25], ["Ga", "8j", 0.1316, 0.1145, 0]], "relaxed_in": "r²SCAN", "starting_structure": "a calculated one from the Alexandria database"}, "values": {"mean_charges_e": {"Sr": 1.43, "Pd": -0.73, "Ga": 0.27}, "charges_of_unlike_sites_e": {"Pd1": -0.68, "Pd2": -0.64, "Pd3": -0.86}, "mean_basin_volumes_Å3": {"Sr": 18.4, "Pd": 22.5, "Ga": 16.7}}, "ground_state": {"method": "r²SCAN", "program": "our DFT code", "energy_above_hull_meV_per_atom": 73, "magnetic_order": "none"}, "run_times": {"this_property": ["Our DFT code, r²SCAN single point with Bader charges (20 atoms, 256 k-points): 37 s on 16 vCPUs (Intel Xeon)."]}}